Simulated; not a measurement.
{"formula": "GaS", "space_group": "R-3m", "property": "Seebeck coefficient against doping and temperature", "of": {"carriers": "holes"}, "method": {"name": "Boltzmann equation at a constant relaxation time, on HSE06's bands with spin–orbit coupling, as our own script fitted them to its levels and r²SCAN's", "program": "The DFT code and BoltzTraP2 26.3.1"}, "notes": ["BoltzTraP2 interpolated the bands from 335 k-points that symmetry leaves distinct, and misses further points near the edges by about 1 meV.", "Each mass is that of one parabolic band with as many holes and the same conductivity or Seebeck coefficient.", "The values without an axis are for grains of all orientations side by side.", "While one sign of carrier conducts, the coefficient depends on how the relaxation time changes with energy, and not on its length. The second set of values has scattering in proportion to the density of states, which in doped crystals missed measurements by more, nearly always falling short, and sometimes had the wrong sign.", "The highest power factor is sought among the dopings of 10¹⁷ to 10²¹ per cm³ that give the coefficient the carriers' own sign, and leave the Fermi level within 0.5 eV of the gap.", "Doping only moves the Fermi level in the static crystal's bands, which is crude at 10²¹ per cm³. Phonon drag and polarons are left out, and whether the crystal can be so doped or so heated isn't calculated.", "The remaining notes are on the crystal's structure and ground state.", "A real form can lie above another if it is made at high pressure or temperature. DFT can also misrank two forms, as r²SCAN puts rutile above anatase, and hcp Co above bcc.", "The gap in r²SCAN+rVV10 is typically 20 to 30% too narrow, by our tests."], "caution": "Some of these results are doubtful; see the notes after them.", "values": {"net_doping_per_cm3": [1e+18, 1e+19, 1e+20, 1e+21], "seebeck_coefficient_microvolt_per_K": {"300 K": [490, 294, 118, 26], "600 K": [574, 377, 187, 51], "900 K": [624, 426, 233, 75]}, "seebeck_coefficient_with_scattering_by_density_of_states_microvolt_per_K": {"300 K": [446, 252, 87, 13], "600 K": [532, 335, 150, 26], "900 K": [581, 383, 192, 41]}, "seebeck_coefficient_by_axis_microvolt_per_K": {"a": {"300 K": [508, 311, 134, 35], "600 K": [599, 401, 211, 69], "900 K": [653, 455, 261, 99]}, "c": {"300 K": [487, 291, 114, 22], "600 K": [569, 372, 182, 45], "900 K": [617, 419, 225, 66]}}, "conductivity_over_relaxation_time_1e18_per_ohm_m_s": {"300 K": [0.054, 0.54, 5.1, 39], "600 K": [0.05, 0.5, 4.8, 39], "900 K": [0.047, 0.47, 4.6, 38]}, "conductivity_over_relaxation_time_by_axis_1e18_per_ohm_m_s": {"a": {"300 K": [0.012, 0.12, 1.3, 16], "600 K": [0.013, 0.13, 1.4, 16], "900 K": [0.014, 0.14, 1.5, 16]}, "c": {"300 K": [0.14, 1.4, 13, 86], "600 K": [0.12, 1.2, 12, 84], "900 K": [0.11, 1.1, 11, 81]}}, "fermi_level_below_the_valence_band_top_eV": {"300 K": [-0.09, -0.02, 0.07, 0.35], "600 K": [-0.22, -0.1, 0.04, 0.34], "900 K": [-0.38, -0.2, -0.01, 0.33]}, "conductivity_mass_in_electron_masses": {"300 K": [0.52, 0.52, 0.55, 0.71], "600 K": [0.56, 0.56, 0.58, 0.73], "900 K": [0.6, 0.6, 0.62, 0.75]}, "seebeck_mass_in_electron_masses": {"300 K": [0.97, 0.97, 0.95, 0.86], "600 K": [0.94, 0.94, 0.93, 0.87], "900 K": [0.92, 0.92, 0.91, 0.87]}, "highest_power_factor_over_relaxation_time_1e10_W_per_m_K2_s": {"300 K": 7.3, "600 K": 18, "900 K": 29}, "doping_at_that_power_factor_per_cm3": {"300 K": 7e+19, "600 K": 2e+20, "900 K": 3e+20}, "seebeck_coefficient_at_that_power_factor_microvolt_per_K": {"300 K": 146, "600 K": 150, "900 K": 153}, "gap_of_these_bands_eV": 2.41}, "structure": {"cell": {"a": 3.588, "c": 23.256}, "sites": [["Ga", "6c", 0, 0, 0.0523], ["S", "6c", 0, 0, 0.2351]], "relaxed_in": "r²SCAN+rVV10", "starting_structure": "a calculated one from the Materials Project"}, "ground_state": {"method": "r²SCAN+rVV10", "program": "dft", "energy_above_hull_meV_per_atom": 6, "magnetic_order": "none"}, "notes_on_the_results": {"notes": ["The bands are r²SCAN's, corrected by a fit to HSE06's own levels at 58 k-points. Near the edges the fit misses a point that is left out of it by about 2 meV, on average.", "The bands have a gap of 2.41 eV, against a gap of 1.99 eV in r²SCAN with spin–orbit coupling.", "Within 0.3 eV of their top, the valence bands have maxima at the zone-boundary point k = (0, 0, 1.5) (one valley). Here k is in the reciprocal axes of the conventional cell. Valleys with a barrier of under 15 meV between them count as one.", "The remaining notes are on the crystal's structure and ground state.", "The crystal lies 6 meV per atom above another structure of this formula, a measured one (COD 9008966) in space group P6_3/mmc."], "on_the_method": {"known_error": "In our only tests with gaps over 1 eV in r²SCAN, on three oxides and TiCoSb, whose gaps reach 2.2 eV, it fell short of all 14 measured coefficients, typically by a third."}}, "run_times": {"this_property": ["r²SCAN single point, 2 runs (4 atoms): 3 s (100 k-points) and 9 s (512 k-points) on 4 vCPUs (Intel Xeon).", "r²SCAN single point with band energies, 2 runs (4 atoms, 100 k-points): 3 s (bands at 25 k-points) and 5 s (bands at 94 k-points) on 4 vCPUs (Intel Xeon).", "r²SCAN+SOC single point with band energies, 2 runs (4 atoms, 100 k-points): 8 s (bands at 10 k-points) and 13 s (bands at 60 k-points) on 4 vCPUs (AMD EPYC).", "r²SCAN+SOC single point with band energies, 2 runs (4 atoms, 100 k-points): 10 s (bands at 160 k-points) and 10 s (bands at 199 k-points) on 16 vCPUs (AMD EPYC).", "Gaussian-process model of a hybrid's correction to the bands, 3 runs: 1 to 2 s each on 4 vCPUs (Intel Xeon), summing to 4 s.", "HSE06+SOC single point with band energies, 2 runs (4 atoms, 64 k-points, light settings): 32 s (bands at 20 k-points) and 34 s (bands at 28 k-points) on 16 vCPUs (AMD EPYC).", "BoltzTraP2, band interpolation and Boltzmann transport (4 atoms, 4 bands, 335 irreducible k-points): 5 s on 4 vCPUs (Intel Xeon).", "BoltzTraP2, band interpolation and search for valleys (4 atoms, 4 bands, 335 irreducible k-points): 4 s on 4 vCPUs (Intel Xeon).", "Together these used 27 vCPU-minutes."]}}